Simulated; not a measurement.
{"formula": "TaNb2W3Mo6", "space_group": "Immm", "property": "orbital make-up of the electronic states", "method": {"name": "r²SCAN, with Löwdin's projections of the states", "program": "our DFT code", "known_error": "In our tests on 61 crystals, our DFT code and VASP agreed within 0.05 eV on a centre and 1 point on a share nine times in ten, but another choice of orbitals often changes a share by 10 to 60% of itself, and typically moves a centre by 0.1 eV, or by 0.3 for an early metal's d and 0.7 for a metal's p."}, "notes": ["Our DFT code projects the states on free atoms' orbitals, made orthogonal by Löwdin's method, and our own script averages over energy, so counts and shares are approximate.", "A shell's centre is the mean energy of the middle 80% of its filled states, over all its element's atoms, and its marks are the means around their 10% and 90% points. Its count includes its share of the bonds, so a formally empty shell has one too.", "Energies are from the Fermi level, and states are counted down to −17 eV. A shell may have gaps between its marks, so its centre is a mean and needn't be a level. Weight in a distant band can pull a mark far out, and the centre too.", "Densities of states are of both spins, and are converged to about 5%, except beside narrow peaks and in dips. Those at the Fermi level are averaged over about 0.1 eV, so beside a steep edge they take in its tail.", "The rest of the states lies in shells that aren't named, such as most elements' outer s, or in no orbital, as between the atoms. Most metals' empty p shells aren't projected on, so their neighbours' counts and shares take in part of that weight.", "These states are calculated without spin–orbit coupling, which would split Ta 5d and W 5d."], "values": {"filled_shells": {"Ta 5d": {"electrons_per_atom": 3.9, "centre_eV": -2.48, "lower_mark_eV": -4.6, "upper_mark_eV": -0.8}, "Nb 4d": {"electrons_per_atom": 4.2, "centre_eV": -2.46, "lower_mark_eV": -4.5, "upper_mark_eV": -0.8}, "W 5d": {"electrons_per_atom": 4.8, "centre_eV": -2.67, "lower_mark_eV": -4.3, "upper_mark_eV": -1.0}, "Mo 4d": {"electrons_per_atom": 5.3, "centre_eV": -2.48, "lower_mark_eV": -4.4, "upper_mark_eV": -0.8}}, "states_at_the_fermi_level_per_eV_per_atom": 0.48, "mean_states_per_eV_per_atom_in_ranges_from_the_fermi_level": {"−1.5 to 0 eV": 1.0, "−0.3 to 0 eV": 0.49, "0 to 0.3 eV": 0.41, "0 to 1.5 eV": 0.55}, "shares_at_the_fermi_level_percent": {"Mo 4d": 51, "W 5d": 18, "Nb 4d": 9, "Ta 5d": 4, "the rest": 18}, "states_at_the_fermi_level_per_eV_per_atom_of_its_element": {"Ta 5d": 0.24, "Nb 4d": 0.26, "W 5d": 0.34, "Mo 4d": 0.49}}, "structure": {"cell": {"a": 4.505, "b": 6.377, "c": 13.515}, "sites": [["Ta", "2a", 0, 0, 0], ["Nb", "4i", 0, 0, 0.3331], ["W", "2d", 0.5, 0, 0.5], ["W", "4j", 0.5, 0, 0.1659], ["Mo", "4h", 0, 0.2494, 0.5], ["Mo", "8l", 0, 0.2503, 0.1669]], "relaxed_in": "r²SCAN", "starting_structure": "a calculated one from the Alexandria database"}, "ground_state": {"method": "r²SCAN", "program": "our DFT code", "energy_above_hull_meV_per_atom": 2, "magnetic_order": "none"}, "notes_on_the_results": {"notes": ["Within 1.5 eV of the Fermi level the density of states, per eV and atom and averaged over about 0.1 eV, is highest (1.73) at −1.30 eV. It stays above half of that from −2.98 to −0.73 eV, which reaches beyond those 1.5 eV. Within 1.5 eV of the Fermi level it is lowest (0.36) at +0.25 eV."]}, "run_times": {"this_property": ["Our DFT code, r²SCAN single point with density of states (12 atoms, 8×8×8 k-mesh, 15×15×15 k-mesh for the density of states): 70 s on 16 vCPUs (AMD EPYC)."]}}